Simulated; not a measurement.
{"formula": "PbVO2(SeO3)F", "space_group": "Pbca", "property": "relaxed structure and formation energy", "method": {"name": "r²SCAN", "program": "dft", "known_error": "On oxides and halides in our tests, it missed measured formation enthalpies by 0.07 eV per atom and volumes by 1% on average. Its competing phases and elements may have used any of our builds. Put on one zero, their energies agreed within 0.13 meV per atom in nine of ten, but about one magnetic run in fifty ended in another state."}, "notes": ["A learned potential took the relaxation's first steps, and DFT finished it. No distortion of lower symmetry was looked for, except any that an order of spins or orbitals brings, so the crystal may be unstable against one.", "The values with spin–orbit coupling rest on a further run, with no atom moved. All the others leave it out. In our tests on four compounds of Pb, formation energies lay 0.12 eV per atom below measured enthalpies on average without the coupling, and 0.03 below with it.", "The hull is built from a list of measured and predicted phases of these elements, in the same method. Most of those were relaxed by a learned potential and then loosely by DFT, which in a few left the potential's cell as it was.", "In our tests the cohesive energies of 22 transition metals missed by 0.4 eV per atom on average, and a compound carries its elements' errors in proportion.", "Without spin–orbit coupling, which lowers free atoms of Tl, Pb, Bi and Po, the cohesive energy is too high.", "A label such as O1 counts that element's sites, in the structure's order.", "Our list of phases has no other structure of this formula, so none was compared.", "In our tests on thirteen oxides of pentavalent V, the gap in r²SCAN was from 13% narrower than the measured one to 30% wider, and more often wider."], "values": {"formation_energy_eV_per_atom": -1.853, "energy_above_hull_meV_per_atom": 0, "cohesive_energy_eV_per_atom": 4.64, "band_gap_eV": 3.01, "gap_is_direct": true, "least_direct_gap_eV": 3.01, "density_g_per_cm3": 5.56, "volume_Å3_per_atom": 14.48, "magnetic_order": "none", "formation_energy_with_spin_orbit_eV_per_atom": -1.81, "band_gap_with_spin_orbit_eV": 2.98, "least_direct_gap_with_spin_orbit_eV": 2.98, "dimensions_of_bonding": 3, "is_polar": false, "nearest_neighbours_Å": {"V–O": 1.62, "Se–O": 1.67, "V–F": 2.01, "Pb–O": 2.48}, "neighbours": {"Pb": "6 O at 2.48 to 2.82 Å and 2 F at 2.52 and 2.57 Å [1 more O at 3.25 Å]", "V": "5 O (2 at 1.62 to 1.67, 2 at 1.94 to 1.98 and 1 at 2.29 Å, the nearest two 106° apart) and 1 F at 2.01 Å [VO₅F octahedron, uneven bonds, angles 77 to 106°]", "Se": "3 O (1 at 1.67 and 2 at 1.74 Å) [SeO₃ trigonal pyramid]", "O1": "2 V at 1.67 and 2.29 Å (98° apart) and 1 Pb at 2.58 Å", "O2": "1 Se at 1.67 Å and 2 Pb at 2.48 and 2.73 Å", "O3 and O5": "1 Se at 1.74 Å, 1 V at 1.94 to 1.98 Å (Se–O–V 123 to 130°) and 1 Pb at 2.60 to 2.82 Å", "O4": "1 V at 1.62 Å and 1 Pb at 2.69 Å (V–O–Pb 159°)", "F": "1 V at 2.01 Å and 2 Pb at 2.52 and 2.57 Å"}, "shortest_distances_of_other_pairs_Å": {"V–V": 3.02, "Pb–V": 3.73}, "lowest_mixture_of_other_formulas": [{"formula": "Pb2V2O5(SeO3)2", "space_group": "P-1", "share_of_atoms": 0.378, "formation_energy_eV_per_atom": -1.696, "structure_is_from": "the Materials Project"}, {"formula": "Pb2VO2F5", "space_group": "P-1", "share_of_atoms": 0.222, "formation_energy_eV_per_atom": -2.626}, {"formula": "V2O3(SeO3)2", "space_group": "P2_1/c", "share_of_atoms": 0.217, "formation_energy_eV_per_atom": -1.676, "structure_is_from": "the Materials Project"}, {"formula": "Pb4V2O4(Se2O5)(SeO3)4", "space_group": "Fdd2", "share_of_atoms": 0.183, "formation_energy_eV_per_atom": -1.356, "structure_is_from": "the Materials Project"}], "energy_above_that_mixture_meV_per_atom": -17}, "measured": ["Measured at an unlisted temperature: a = 8.147 Å, b = 13.026 Å and c = 9.812 Å (Cao et al., Inorganic Chemistry, 2014; COD 4340647). The relaxed volume is 0.1% larger. In the measured cell, the relaxed fractional coordinates put every atom within 0.06 Å of its measured place.", "Measured on PbVO2(SeO3)F (orthorhombic): band gap 2.69 eV.", "Measured on PbVO2(SeO3)F (orthorhombic): density 5.563 g/cm³ (calculated from X-ray cell).", "Measured: volume 14.46 Å³/atom (293 K, diffraction)."], "structure": {"cell": {"a": 8.159, "b": 12.974, "c": 9.848}, "sites": [["Pb", "8c", 0.1463, 0.1744, 0.2387], ["V", "8c", 0.0821, 0.5969, 0.9492], ["Se", "8c", 0.1733, 0.5884, 0.5517], ["O", "8c", 0.0463, 0.016, 0.3732], ["O", "8c", 0.1323, 0.6074, 0.3873], ["O", "8c", 0.139, 0.1515, 0.5669], ["O", "8c", 0.1766, 0.6676, 0.8386], ["O", "8c", 0.2313, 0.0409, 0.055], ["F", "8c", 0.0974, 0.7011, 0.0999]], "relaxed_in": "r²SCAN", "before_relaxation": {"source": "a measured one from the Crystallography Open Database", "space_group": "Pbca", "cell": {"a": 8.147, "b": 13.026, "c": 9.812}, "sites": [["Pb", "8c", 0.142, 0.1733, 0.2343], ["V", "8c", 0.0827, 0.5972, 0.9502], ["Se", "8c", 0.1724, 0.5891, 0.55], ["O", "8c", 0.0449, 0.0155, 0.3717], ["O", "8c", 0.1336, 0.6076, 0.3845], ["O", "8c", 0.1411, 0.152, 0.5681], ["O", "8c", 0.1766, 0.6664, 0.8364], ["O", "8c", 0.2279, 0.04, 0.054], ["F", "8c", 0.0977, 0.7014, 0.0997]]}}, "notes_on_the_results": {"notes": ["Through its 6 O and 2 F, Pb shares edges with 2 Pb and 2 V, and corners with 3 V and 4 Se. Through its 5 O and 1 F, V shares edges with 2 Pb and 1 V, and corners with 3 Pb and 2 Se. Through its 3 O, Se shares corners with 4 Pb and 2 V.", "The formation energy is relative to fcc Pb, bcc V, trigonal Se, O₂ molecules and F₂ molecules.", "The relaxed crystal is itself among the listed phases, one from the Materials Project, and the Materials Project or the COD lists a sample in its space group.", "No moments survive from a start with parallel spins.", "The band gap is direct, at Γ. The conduction bands are as low at a point near k = (0, 0, 0.31), to within 0.01 eV. Here k is in the reciprocal axes of the conventional cell."]}, "run_times": {"relaxation_and_ground_state": ["The learned potential PET-OMat, first guess at the structure, which DFT may not use (72 atoms): 13 s on 4 vCPUs (Intel Xeon).", "r²SCAN single point (72 atoms, 12 k-points, spin-polarised): 27 s on 16 vCPUs (AMD EPYC).", "r²SCAN single point (72 atoms, 8 k-points): 29 s on 4 vCPUs (AMD EPYC).", "r²SCAN relaxation, 2 runs (72 atoms): 45 s (12 k-points, 11 steps) and 51 s (54 k-points, 2 steps) on 16 vCPUs.", "r²SCAN single point with band energies, 2 runs (72 atoms, 12 k-points): 29 s (bands at 11 k-points) and 45 s (bands at 48 k-points) on 16 vCPUs.", "r²SCAN+SOC single point with band energies (72 atoms, 8 k-points, bands at 15 k-points): 93 s on 16 vCPUs (AMD EPYC).", "Together these used 80 vCPU-minutes."]}}